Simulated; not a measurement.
{"formula": "Na2BiSnCl8", "space_group": "P2/m", "property": "magnetic ground state among collinear orders", "method": {"name": "r²SCAN+rVV10", "program": "dft", "known_error": "On insulators without a U in our tests, it told rightly whether a magnet has a net moment or is an antiferromagnet in 124 of 135, missed measured ordered moments by 0.4 μB on average, and gave an order to 9 of 22 that really have none. Its competing phases and elements may have used any of our builds. Put on one zero, their energies agreed within 0.13 meV per atom in nine of ten, but about one magnetic run in fifty ended in another state."}, "notes": ["The moments are spins alone, and a site's is that within a sphere whose radius is about 0.4 of its atom's shortest bond.", "A label such as Cl2 counts that element's sites, in the structure's order.", "The values with spin–orbit coupling rest on a further run, with no atom moved and the spins started along c. All the others leave it out.", "Without spin–orbit coupling, the gap in r²SCAN+rVV10 of a compound of Pb, Bi or Po can be far wider than the real one, as it is in PbTe and Bi₂Te₃."], "caution": "Some of these results are doubtful; see the notes after them.", "structure": {"cell": {"a": 6.181, "b": 8.138, "c": 6.447, "beta": 92.9}, "sites": [["Na", "2i", 0, 0.2524, 0], ["Bi", "1g", 0.5, 0, 0.5], ["Sn", "1h", 0.5, 0.5, 0.5], ["Cl", "2m", 0.2429, 0, 0.1561], ["Cl", "2n", 0.2533, 0.5, 0.1697], ["Cl", "4o", 0.2635, 0.2569, 0.6523]], "relaxed_in": "r²SCAN+rVV10", "starting_structure": "a calculated one from the Alexandria database"}, "values": {"magnetic_order": "antiferromagnetic", "kind_of_order_is_decided_in_this_method": true, "net_moment_μB_per_formula_unit": 0.0, "site_moments_μB": {"Sn": [0.23, -0.23], "Cl2": [0.11, -0.11], "Cl3": [0.07, -0.07]}, "with_spin_orbit": {"sizes_of_spin_moments_μB": {"Sn": 0.23}}, "without_it_on_the_same_k_points": {"sizes_of_spin_moments_μB": {"Sn": 0.23}}, "list_of_orders": [{"order": "the ground state's order (spins opposed in all of the Sn–Sn pairs at 6.18 Å, none at 6.45 Å and all at 8.14 Å)", "energy_meV_per_magnetic_atom": -22}, {"order": "spins opposed in none of the Sn–Sn pairs at 6.18 Å, all at 6.45 Å and all at 8.14 Å", "energy_meV_per_magnetic_atom": -22}, {"order": "spins opposed in all of the Sn–Sn pairs at 6.18 Å, none at 6.45 Å and none at 8.14 Å", "energy_meV_per_magnetic_atom": -18.8}, {"order": "spins opposed in none of the Sn–Sn pairs at 6.18 Å, all at 6.45 Å and none at 8.14 Å", "energy_meV_per_magnetic_atom": -18.8}, {"order": "parallel spins", "energy_meV_per_magnetic_atom": 0}]}, "ground_state": {"method": "r²SCAN+rVV10", "program": "dft", "energy_above_hull_meV_per_atom": 82}, "notes_on_the_results": {"notes": ["By their coarse meshes of k-points, the list's energies can be several meV off.", "Spins are opposed in all of the Sn–Sn pairs at 6.18 Å and in none at 6.45 Å. The spins form alternating (110) layers, 4.9 Å apart. With its spins parallel, the net moment is 1.00 μB per formula unit, which counts the spin outside the spheres too.", "This is the lowest state found from nine collinear starts. The list's distances and energies, per Sn, are from rougher runs with fewer k-points, on the structure relaxed from parallel spins. With the full k-points, and relaxed only where that promised a gain, this state lies 22 meV per Sn below parallel spins. Relaxing this order promised next to no gain, so its structure is the one to which the parallel start relaxed. The list leaves out further states, from −4.5 up. In the list, the state at 0 is a metal."]}}